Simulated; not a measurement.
{"formula": "C12H8AgF6N6P", "space_group": "P-1", "property": "large polarons", "method": {"name": "r²SCAN+rVV10, by Fröhlich's model and Feynman's solution of it, from the band masses, the Born charges and the vibrations at Γ, with the response to a field in r²SCAN", "program": "dft", "known_error": "In our tests on six simple semiconductors and halides, the electrons' coupling lay within 20% of the value that follows from measurements in five (listed by Devreese, arXiv:cond-mat/0004497) and was half of it in CuCl (whose measured phonon we took from memory), and holes, edges of d or f bands and compounds of Pb, Bi or Po weren't tested."}, "notes": ["The remaining notes are on the crystal's structure and ground state.", "r²SCAN+rVV10 puts Cu's and Ag's filled d levels too high, so such a compound's gap is typically 0.6 to 1.1 eV too narrow, and can close."], "structure": {"cell": {"a": 7.39, "b": 7.347, "c": 7.712, "alpha": 64.16, "beta": 75.63, "gamma": 85.45}, "sites": [["Ag", "1a", 0, 0, 0], ["C", "2i", 0.1434, 0.6202, 0.9255], ["C", "2i", 0.3077, 0.7584, 0.8454], ["C", "2i", 0.3695, 0.1552, 0.313], ["C", "2i", 0.396, 0.9768, 0.291], ["C", "2i", 0.4271, 0.0614, 0.7988], ["C", "2i", 0.4801, 0.7094, 0.7564], ["P", "1g", 0, 0.5, 0.5], ["N", "2i", 0.0263, 0.3007, 0.0509], ["N", "2i", 0.1734, 0.4246, 0.9731], ["N", "2i", 0.282, 0.9321, 0.8656], ["H", "2i", 0.2338, 0.1891, 0.3831], ["H", "2i", 0.2823, 0.8682, 0.3414], ["H", "2i", 0.3994, 0.1984, 0.8201], ["H", "2i", 0.5048, 0.4313, 0.2582], ["F", "2i", 0.0448, 0.6635, 0.5733], ["F", "2i", 0.1433, 0.3469, 0.6173], ["F", "2i", 0.1695, 0.5977, 0.304]], "relaxed_in": "r²SCAN+rVV10", "starting_structure": "a measured one from the Crystallography Open Database"}, "values": {"electron_frohlich_coupling": null, "electron_polaron_binding_meV": null, "electron_polaron_mass_m_e": null, "hole_frohlich_coupling": null, "hole_polaron_binding_meV": null, "hole_polaron_mass_m_e": null, "mean_longitudinal_polar_phonon_meV": null}, "ground_state": {"method": "r²SCAN+rVV10", "program": "dft", "energy_above_hull_meV_per_atom": 276, "magnetic_order": "none"}, "notes_on_the_results": {"notes": ["A vibration at Γ is too near zero to tell whether the crystal would distort. It lies at 19i cm⁻¹, and its kinetic energy is 35% Ag, 34% N and 18% C. The model can't be solved with that vibration. ε∞, which doesn't depend on the vibrations, is 4.23."]}, "run_times": {"this_property": ["r²SCAN+rVV10 finite-difference Γ-point phonons with their ground state, 2 runs (34 atoms): 29 min (120 k-points) and 96 min (448 k-points) on 16 vCPUs (AMD EPYC).", "r²SCAN DFPT permittivity and Born charges with their ground state (34 atoms, 120 k-points, 210-point k-mesh for the density and further k-points of its own for the field's response): 8.3 min on 16 vCPUs (AMD EPYC).", "r²SCAN+rVV10 single point with band energies, 8 runs (34 atoms, 80 k-points): from 9 s (bands at 1 k-point) to 31 s (bands at 189 k-points) on 16 vCPUs (AMD EPYC), summing to 2.1 min.", "Together these used 36 vCPU-hours."]}}